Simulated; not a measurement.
{"material": "Cu(111) on HfGeO₄(001) (scheelite structure)", "family": "metal films on oxides and halides", "design": {"metal": "Cu(111)", "substrate": "HfGeO4(001)"}, "interface": "Cu(111) on HfGeO₄(001) (scheelite structure)", "metal_structure": "fcc", "model": "A clean film on a clean face, at 0 K. It is strained to a common cell with at least six of its atoms to a layer, and never to a smaller one or a multiple of that, even where the two lattices match, so it usually meets the face at many different sites. The work of adhesion is the work to part them, or twice the metal's surface energy if that is less. The contact angle follows from it by the Young–Dupré equation.", "method": "r²SCAN+rVV10 with PAW at 450 eV, in the DFT code. The learned potential PET-MAD searched for the face's reconstruction and the film's placing, and DFT relaxed the lowest that it found, with the ceramic's lower half held and the film's outer layers rigid. There is no dipole correction. Each material's crystal and surface energy, and an insulator's band edges, were calculated once beforehand, and aren't among this design's timed runs.", "check_against_measurements": {"summary": "The work of adhesion was compared with published wetting, mostly read at second hand (Harding 1970, Ogino 1973, Li 1992, Gladkikh 2015, and others). Nearly all is of liquid drops, whose works were divided by 0.78, the median ratio of the liquids' measured tensions to the calculated surface energies. On 46 pairs, changes were 0.73 J/m² off, against 0.84 for predicting none, but changes of substrate alone were no better than predicting none, and Fe, Co and Ni on silica came out about 1 J/m² too low. So the least change is supported only for a change of metal. A single contact angle, fitted to all pairs, does better, at 0.60. Pairs that reacted in the laboratory were left out, though some are allowed here, such as Ti on MgO. The angle was not scored, and the height and the barrier are unchecked. Three pairs that were found later, on Y₂O₃ and BaTiO₃, were missed by 0.4 to 0.6 J/m², and leave those figures nearly as they are. Only 16 of the listed crystals were compared, so the rest are unchecked, as are films of Sb, Bi and compounds.", "properties": {"work of adhesion": {"bar": "missed, with an error in a change of 0.73 J/m² where at most 0.45 was allowed, and 73% of signs right where 80% were needed", "least_change_taken_as_resolved": "0.8 J/m²"}}, "failed": {"a work of adhesion's change between two substrates": "an error in a change of 0.68 J/m², against a bar of 0.45 and 0.60 for predicting no change"}}, "work_of_adhesion_J_per_m2": 0.73, "work_to_part_J_per_m2": 0.73, "work_to_part_before_sides_relax_J_per_m2": 0.87, "work_to_part_by_PET_MAD_J_per_m2": 0.55, "contact_angle_degrees": 127, "metal_surface_energy_J_per_m2": 1.85, "ceramic_surface_energy_mean_of_both_faces_J_per_m2": 1.44, "first_layer_above_highest_ceramic_atom_angstrom": 2.1, "first_layer_to_nearest_ceramic_atom": {"Cu–O": {"least_angstrom": 2.11, "mean_angstrom": 2.56}, "Cu–Hf": {"least_angstrom": 3.02, "mean_angstrom": 3.56}, "Cu–Ge": {"least_angstrom": 3.11, "mean_angstrom": 3.51}}, "in_the_top_angstrom_of_a_cell_of_the_bare_face": "2 O, 1 Ge and 1 Hf", "area_angstrom2": 70.4, "film_principal_strains": [0.0524, -0.0623], "angle_as_laid_between_film_shortest_in_plane_bond_and_face_shortest_repeat_degrees": 8.1, "k_mesh": [4, 3, 1], "electron_barrier_with_HSE06_edges_eV": 1.66, "ceramic_HSE06_gap_on_its_mesh_eV": 6.27, "barrier_range_over_the_middle_atoms_eV": 0.18, "barrier_definition": "The bulk's HSE06 conduction edge, lined up on the electrostatic potential at the slab's middle atoms, less the slab's r²SCAN+rVV10 Fermi level. The range is the span of those atoms' line-ups. That span is between single sites of a thin, relaxed slab, and isn't the mean's error. In 173 test designs the innermost atoms alone moved the mean by at most about 0.25 eV.", "bulk_HSE06_and_r2SCAN_edges_seconds_on_16_CPUs": 67, "crystals": ["HfGeO₄ is indexed in I41/a, with a = 4.846 Å, c = 10.479 Å, as DFT relaxed it. It started from the Crystallography Open Database's entry 1001684, which PET-MAD relaxed first."], "structure_relaxed_by_PET_MAD": {"cell_angstrom": [[4.846, 4.846, 0.0], [-9.691, 4.846, 0.0], [0.0, 0.0, 28.918]], "elements": ["O", "O", "O", "O", "O", "O", "Hf", "Hf", "Hf", "Ge", "Ge", "Ge", "O", "O", "O", "O", "O", "O", "O", "O", "O", "O", "O", "O", "Ge", "Ge", "Ge", "Hf", "Hf", "Hf", "O", "O", "O", "O", "O", "O", "O", "O", "O", "O", "O", "O", "Hf", "Hf", "Hf", "Ge", "Ge", "Ge", "O", "O", "O", "O", "O", "O", "O", "O", "O", "O", "O", "O", "Hf", "Hf", "Hf", "Ge", "Ge", "Ge", "O", "O", "O", "O", "O", "O", "Cu", "Cu", "Cu", "Cu", "Cu", "Cu", "Cu", "Cu", "Cu", "Cu", "Cu", "Cu", "Cu", "Cu", "Cu", "Cu", "Cu", "Cu", "Cu", "Cu", "Cu", "Cu", "Cu", "Cu", "Cu", "Cu", "Cu", "Cu", "Cu", "Cu", "Cu", "Cu", "Cu", "Cu", "Cu", "Cu", "Cu", "Cu", "Cu", "Cu", "Cu", "Cu", "Cu", "Cu", "Cu", "Cu", "Cu", "Cu", "Cu", "Cu", "Cu", "Cu"], "positions_angstrom": [[-3.8, 6.029, 5.5], [1.046, 1.183, 5.5], [1.046, 6.029, 5.5], [-5.892, 3.662, 5.5], [-5.892, 8.507, 5.5], [-1.046, 3.662, 5.5], [-7.268, 4.845, 6.467], [2.423, 4.845, 6.467], [-2.423, 4.845, 6.467], [-4.846, 7.268, 6.219], [0.0, 2.422, 6.219], [0.0, 7.268, 6.219], [-3.606, 8.15, 7.172], [1.24, 3.304, 7.172], [-3.606, 3.304, 7.172], [-1.24, 6.387, 7.172], [-6.086, 6.387, 7.172], [-1.24, 1.541, 7.172], [-6.171, 4.006, 8.188], [3.52, 4.006, 8.188], [-1.326, 4.006, 8.188], [-3.52, 5.685, 8.188], [-8.366, 5.685, 8.188], [1.326, 5.685, 8.188], [-4.846, 4.846, 9.004], [4.846, 4.846, 9.004], [-0.0, 4.846, 9.004], [-2.423, 7.268, 9.004], [2.423, 2.423, 9.004], [-2.423, 2.423, 9.004], [-0.836, 6.145, 9.866], [-5.682, 6.145, 9.866], [-0.836, 1.3, 9.866], [-4.01, 8.392, 9.866], [0.836, 3.546, 9.866], [-4.01, 3.546, 9.866], [-3.258, 6.162, 10.814], [-8.104, 6.164, 10.819], [1.59, 6.163, 10.816], [-6.435, 3.524, 10.816], [3.26, 3.524, 10.818], [-1.587, 3.526, 10.813], [-4.845, 7.263, 11.609], [0.0, 2.424, 11.608], [0.0, 7.265, 11.602], [-2.424, 4.843, 11.625], [-7.27, 4.843, 11.624], [2.425, 4.844, 11.624], [-1.12, 5.695, 12.496], [-5.967, 5.688, 12.498], [-1.122, 0.845, 12.505], [-3.723, 8.842, 12.505], [1.122, 3.997, 12.497], [-3.725, 3.989, 12.495], [-3.723, 6.391, 13.475], [1.132, 1.561, 13.503], [1.135, 6.401, 13.487], [-5.983, 3.283, 13.49], [-5.971, 8.124, 13.497], [-1.12, 3.293, 13.474], [-4.852, 4.836, 14.195], [-4.844, 9.688, 14.196], [0.007, 4.845, 14.195], [-2.43, 7.253, 14.327], [-7.264, 7.264, 14.355], [-2.416, 2.428, 14.322], [-3.41, 8.472, 15.167], [1.508, 3.712, 15.159], [-3.363, 3.691, 15.131], [-1.484, 5.991, 15.138], [-6.334, 5.986, 15.169], [-1.438, 1.205, 15.156], [-4.858, 9.645, 17.34], [-1.093, 12.298, 17.331], [-2.193, 10.078, 17.152], [-6.375, 11.451, 17.196], [-7.556, 9.202, 17.14], [-3.801, 11.836, 17.329], [-8.996, 11.093, 17.326], [-5.281, 13.704, 17.33], [-10.421, 13.038, 17.328], [-11.538, 10.778, 17.187], [-7.887, 13.352, 17.185], [-13.054, 12.673, 17.209], [-9.301, 15.267, 17.336], [-3.616, 10.352, 19.309], [-4.742, 8.109, 19.338], [-1.04, 10.713, 19.32], [-5.179, 12.178, 19.321], [-6.306, 9.94, 19.274], [-2.532, 12.579, 19.312], [-7.732, 11.846, 19.28], [-8.859, 9.586, 19.311], [-9.203, 13.713, 19.328], [-10.364, 11.46, 19.324], [-6.657, 14.075, 19.286], [-11.841, 13.346, 19.285], [-12.915, 11.13, 19.28], [-2.416, 11.044, 21.362], [-3.534, 8.807, 21.362], [-4.652, 6.571, 21.362], [-3.907, 12.907, 21.362], [-5.025, 10.671, 21.362], [-6.143, 8.434, 21.362], [-6.516, 12.534, 21.362], [-7.634, 10.298, 21.362], [-8.007, 14.398, 21.362], [-9.125, 12.162, 21.362], [-10.244, 9.925, 21.362], [-10.616, 14.025, 21.362], [-11.734, 11.789, 21.362], [-4.901, 9.304, 23.418], [-1.173, 11.913, 23.418], [-2.292, 9.677, 23.418], [-6.392, 11.168, 23.418], [-7.51, 8.931, 23.418], [-3.783, 11.54, 23.418], [-9.001, 10.795, 23.418], [-5.274, 13.404, 23.418], [-10.492, 12.659, 23.418], [-11.61, 10.422, 23.418], [-7.883, 13.031, 23.418], [-13.101, 12.286, 23.418], [-9.374, 14.895, 23.418]]}, "structure_relaxed_by_DFT": {"cell_angstrom": [[4.846, 4.846, 0.0], [-9.691, 4.846, 0.0], [0.0, 0.0, 28.918]], "elements": ["O", "O", "O", "O", "O", "O", "Hf", "Hf", "Hf", "Ge", "Ge", "Ge", "O", "O", "O", "O", "O", "O", "O", "O", "O", "O", "O", "O", "Ge", "Ge", "Ge", "Hf", "Hf", "Hf", "O", "O", "O", "O", "O", "O", "O", "O", "O", "O", "O", "O", "Hf", "Hf", "Hf", "Ge", "Ge", "Ge", "O", "O", "O", "O", "O", "O", "O", "O", "O", "O", "O", "O", "Hf", "Hf", "Hf", "Ge", "Ge", "Ge", "O", "O", "O", "O", "O", "O", "Cu", "Cu", "Cu", "Cu", "Cu", "Cu", "Cu", "Cu", "Cu", "Cu", "Cu", "Cu", "Cu", "Cu", "Cu", "Cu", "Cu", "Cu", "Cu", "Cu", "Cu", "Cu", "Cu", "Cu", "Cu", "Cu", "Cu", "Cu", "Cu", "Cu", "Cu", "Cu", "Cu", "Cu", "Cu", "Cu", "Cu", "Cu", "Cu", "Cu", "Cu", "Cu", "Cu", "Cu", "Cu", "Cu", "Cu", "Cu", "Cu", "Cu", "Cu", "Cu"], "positions_angstrom": [[-3.8, 6.029, 5.5], [1.046, 1.183, 5.5], [1.046, 6.029, 5.5], [-5.892, 3.662, 5.5], [-5.892, 8.507, 5.5], [-1.046, 3.662, 5.5], [-7.268, 4.845, 6.467], [2.423, 4.845, 6.467], [-2.423, 4.845, 6.467], [-4.846, 7.268, 6.219], [0.0, 2.422, 6.219], [0.0, 7.268, 6.219], [-3.606, 8.15, 7.172], [1.24, 3.304, 7.172], [-3.606, 3.304, 7.172], [-1.24, 6.387, 7.172], [-6.086, 6.387, 7.172], [-1.24, 1.541, 7.172], [-6.171, 4.006, 8.188], [3.52, 4.006, 8.188], [-1.326, 4.006, 8.188], [-3.52, 5.685, 8.188], [-8.366, 5.685, 8.188], [1.326, 5.685, 8.188], [-4.846, 4.846, 9.004], [4.846, 4.846, 9.004], [-0.0, 4.846, 9.004], [-2.423, 7.268, 9.004], [2.423, 2.423, 9.004], [-2.423, 2.423, 9.004], [-0.836, 6.145, 9.866], [-5.682, 6.145, 9.866], [-0.836, 1.3, 9.866], [-4.01, 8.392, 9.866], [0.836, 3.546, 9.866], [-4.01, 3.546, 9.866], [-3.263, 6.155, 10.79], [-8.106, 6.155, 10.799], [1.587, 6.155, 10.792], [-6.431, 3.533, 10.794], [3.263, 3.533, 10.798], [-1.582, 3.533, 10.79], [-4.845, 7.266, 11.648], [0.003, 2.422, 11.646], [0.002, 7.266, 11.636], [-2.422, 4.845, 11.631], [-7.268, 4.844, 11.64], [2.426, 4.845, 11.639], [-1.124, 5.7, 12.475], [-5.963, 5.69, 12.48], [-1.123, 0.85, 12.49], [-3.716, 8.836, 12.492], [1.124, 3.994, 12.479], [-3.714, 3.983, 12.476], [-3.717, 6.375, 13.44], [1.134, 1.546, 13.476], [1.129, 6.389, 13.448], [-5.967, 3.293, 13.456], [-5.966, 8.137, 13.475], [-1.116, 3.306, 13.44], [-4.84, 4.835, 14.234], [-4.838, 9.687, 14.257], [0.008, 4.844, 14.231], [-2.421, 7.253, 14.294], [-7.26, 7.262, 14.35], [-2.415, 2.425, 14.285], [-3.381, 8.468, 15.125], [1.498, 3.702, 15.125], [-3.353, 3.674, 15.096], [-1.481, 5.998, 15.097], [-6.32, 5.986, 15.134], [-1.458, 1.208, 15.116], [-4.859, 9.622, 17.279], [-1.091, 12.272, 17.3], [-2.214, 10.036, 17.174], [-6.354, 11.453, 17.188], [-7.522, 9.205, 17.164], [-3.79, 11.814, 17.29], [-8.988, 11.079, 17.29], [-5.25, 13.704, 17.283], [-10.418, 13.015, 17.302], [-11.539, 10.755, 17.17], [-7.872, 13.341, 17.178], [-13.064, 12.631, 17.202], [-9.317, 15.231, 17.283], [-3.63, 10.348, 19.28], [-4.744, 8.111, 19.304], [-1.038, 10.716, 19.293], [-5.17, 12.19, 19.287], [-6.287, 9.95, 19.26], [-2.534, 12.578, 19.277], [-7.734, 11.842, 19.25], [-8.86, 9.591, 19.289], [-9.208, 13.708, 19.302], [-10.366, 11.463, 19.291], [-6.649, 14.078, 19.256], [-11.846, 13.343, 19.263], [-12.932, 11.117, 19.247], [-2.437, 11.068, 21.325], [-3.556, 8.832, 21.325], [-4.674, 6.595, 21.325], [-3.928, 12.932, 21.325], [-5.046, 10.695, 21.325], [-6.165, 8.459, 21.325], [-6.538, 12.559, 21.325], [-7.656, 10.323, 21.325], [-8.028, 14.423, 21.325], [-9.147, 12.186, 21.325], [-10.265, 9.95, 21.325], [-10.638, 14.05, 21.325], [-11.756, 11.814, 21.325], [-4.922, 9.329, 23.381], [-1.195, 11.938, 23.381], [-2.313, 9.701, 23.381], [-6.413, 11.192, 23.381], [-7.532, 8.956, 23.381], [-3.804, 11.565, 23.381], [-9.022, 10.82, 23.381], [-5.295, 13.429, 23.381], [-10.513, 12.683, 23.381], [-11.632, 10.447, 23.381], [-7.904, 13.056, 23.381], [-13.123, 12.311, 23.381], [-9.395, 14.92, 23.381]]}, "run_times": ["search of a film's placings with PET-MAD (124 atoms): 69 s on 16 vCPUs (AMD EPYC).", "r²SCAN+rVV10 relaxation of a slab, 5 runs (52 to 124 atoms): 31 to 410 s each on 16 vCPUs (AMD EPYC).", "r²SCAN+rVV10 levels of a slab (124 atoms): 144 s on 16 vCPUs (AMD EPYC)."]}